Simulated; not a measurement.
{"film": "amorphous TiO₂", "guest": "Pd", "method": "Plane-wave PAW DFT in our DFT code, at Γ, in fixed periodic cells with one added atom of the guest. Many starts were proposed by a learned potential, and r²SCAN found every structure here, with a cutoff of 330 eV, coarse grids and a held total spin. Energies are single points at those structures, with a free spin and the program's search for lower electronic states, in r²SCAN, r²SCAN+rVV10 and PBEsol at 570 eV, and in HSE06 and DD-PBE0 at 510 eV. (The cutoffs are smooth, and the program's warnings quote their upper ends, 10% higher.) Another method may prefer another site, spin or path than r²SCAN's. DD-PBE0 is PBE0 with 1/ε∞ of exact exchange, here 0.18. A full shell with a wide gap was tested for a magnetic state only in r²SCAN. There is no spin–orbit coupling, and no thermal or zero-point term. A cell's highest filled and lowest empty Kohn–Sham levels are given where they lie at the guest, shifted for its images, which can put them outside the gap.", "cells": "The film is modelled by 6 periodic cells, with no surface, which were chosen from 8 for a low energy and a wide gap. First the learned potential PET-MAD-S 1.6 quenched them from the melt at a median rate of about 50 K/ps, with springs to keep hot anions from pairing. r²SCAN, in an earlier build of our DFT code, then aged each by keeping whichever of over 100 local disturbances lowered it, and r²SCAN+rVV10 relaxed it to zero stress. This record uses 3 of them.", "check_against_measurements": "We found no measured energy of solution or charge level to check these against. Ten ions' bonds in silica, two silicate glasses and As₂Se₃ were a mean of 3.7% from those in X-ray absorption, and mostly too long, which missed our mark of 3%. The measured ions have compensating charges nearby, which these lack, and six are in a glass of another composition.", "known_errors": "Cells scatter by a median 0.14 eV, and in 10 trials another seed's first search moved the stablest energy by a mean of 0.15 eV (each about 6% of a typical one), and at worst by 0.65 eV. In cells four times as large, 9 energies at charge +1 moved by a mean of 0.02 eV (about 1%), 16 at +2 by 0.10 eV (2%), and 10 at higher charges by 0.25 eV (5%), and at worst by 0.53 eV. About a tenth of charged sites have a potential that is centred away from the guest, and can be further off. VASP's r²SCAN, at the same structures, differed from 21 energies of solution by a mean of 0.04 eV (1.5%). A search twice as hard found a site over 0.1 eV lower for 16 of 81 charges, and ended that much higher for 3. Real films have rarer and deeper sites, and other defects, than a few small cells do, and their density may differ.", "film_alone": {"atoms_in_a_cell": {"O": 72, "Ti": 36}, "density_g_per_cm3": 3.83, "r²SCAN_permittivity_at_Γ_as_a_median_of_three_cells": {"static": 33.0, "optical": 5.44}, "gap_at_Γ_eV": {"r²SCAN": 3.01, "r²SCAN+rVV10": 3.01, "PBEsol": 2.63, "HSE06": 4.2, "DD-PBE0": 4.3}}, "definitions": "An energy of solution is that of moving one atom from its own crystal (fcc Pd, relaxed in each semilocal method on a dense mesh), or from the vacuum, to the lowest site found in a cell. Any electrons go to or from the middle of that method's gap. A real contact sets another Fermi level, and each eV higher adds the charge × 1 eV, so a negative energy needn't mean that the metal dissolves. A charge is the whole cell's, and needn't be the guest's oxidation state. Its images are corrected by Kumagai and Oba's scheme. Charges from −1 to +2 were tried. A learned potential relaxed over 100 starts in a cell, in its voids and its bonds, and at each charge r²SCAN relaxed the lowest few and some others. In cell 1 r²SCAN also started from low sites found there for Ge, Rh and Zn. In cell 2 r²SCAN also started from low sites found there for Ag, Fe and Ge. In cell 3 r²SCAN also started from low sites found there for Co, Mn and Rh. The guest replaces no atom, so a slow reaction with the film could end lower. A charge has values only if r²SCAN leaves no loose electron, hole or spin in the film in at least half of the cells, though the film's own bonds may take up or give a pair of electrons. A level under 0 or over the gap lies in a band. Two of the film's atoms count as bonded up to 0.33 Å over their covalent radii's sum, unless both are Si, Ge, B or P and they share two or more N, O or C neighbours. A bond is listed as broken or made only if their distance also changes by over 0.5 Å, and a metal's contacts with metals, Si or Ge aren't listed.", "stablest_charge_at_mid-gap": {"r²SCAN": "+2", "r²SCAN+rVV10": "+2", "PBEsol": "+2", "HSE06": "+2", "DD-PBE0": "+2"}, "its_mean_energy_of_solution_eV": {"from_its_crystal": {"r²SCAN": -0.01, "r²SCAN+rVV10": -0.12, "PBEsol": 0.14}, "from_the_free_atom": {"r²SCAN": -4.11, "r²SCAN+rVV10": -4.56, "PBEsol": -4.3, "HSE06": -3.38, "DD-PBE0": -3.32}}, "references'_moments_μB": {"an_atom_of_its_crystal": {"r²SCAN": 0.4, "r²SCAN+rVV10": 0.4, "PBEsol": 0.2}}, "mean_charge_levels_over_the_valence_edge_eV": {"r²SCAN": {"+2/+1": 2.13, "+1/0": 2.3}, "r²SCAN+rVV10": {"+2/+1": 2.12, "+1/0": 2.28}, "PBEsol": {"+2/0": 1.99}, "HSE06": {"+2/+1": 2.83, "+1/0": 3.23}, "DD-PBE0": {"+2/+1": 2.84, "+1/0": 3.12}}, "methods_agree_on": {"the_stablest_charge": true, "the_sign_from_its_crystal": false, "the_sign_from_the_free_atom": true}, "by_charge": {"0": {"mean_from_its_crystal_eV": {"r²SCAN": 1.4, "r²SCAN+rVV10": 1.28, "PBEsol": 1.48}, "mean_from_the_free_atom_eV": {"r²SCAN": -2.69, "r²SCAN+rVV10": -3.16, "PBEsol": -2.96, "HSE06": -1.53, "DD-PBE0": -1.66}, "r²SCAN_lowest_sites": {"cell 1": {"from_its_crystal_eV": 1.47, "film's_bonds_changed": "none", "neighbours_Å": "O 2.01, O 2.04", "guest's_Bader_charge_e": 0.34, "cell's_moment_μB": 0, "highest_filled_level": {"over_the_film's_valence_edge_eV": 2.3, "share_on_the_guest": 0.71}, "atoms_within_3.6_Å_of_the_guest_xyz": "O -0.36 0.24 -1.96; O 0.59 -0.49 1.90; Ti -0.31 -1.58 -2.18; O -1.89 -0.26 2.44; O 2.06 2.30 0.24; O -2.66 1.49 0.64; O -0.44 -3.03 -0.93; O 1.57 -1.98 -2.00; O 2.94 0.33 -1.40; O -0.95 -2.72 1.58; O 2.31 -2.23 0.73; Ti -1.37 1.63 -2.60; Ti -0.16 0.16 3.45; Ti 2.17 -1.37 2.33"}, "cell 2": {"from_its_crystal_eV": 1.38, "film's_bonds_changed": "none", "neighbours_Å": "O 2.06, O 2.19, Ti 2.58, O 2.61", "guest's_Bader_charge_e": 0.26, "cell's_moment_μB": 0, "highest_filled_level": {"over_the_film's_valence_edge_eV": 1.66, "share_on_the_guest": 0.62}, "atoms_within_3.6_Å_of_the_guest_xyz": "O 1.68 1.07 0.53; O -1.57 -1.30 -0.82; Ti -0.86 0.10 2.43; O 0.45 0.10 -2.57; O -1.37 1.81 1.59; O 0.63 -2.45 -1.22; Ti -0.43 -1.43 -2.50; Ti 2.59 -0.39 1.45; O -1.10 -1.89 2.06; Ti 1.34 2.72 -0.22; O -2.57 1.22 -1.11; O 1.05 -0.92 2.73; O -0.50 2.98 -0.59; Ti -1.23 -2.96 0.17; O 2.58 -1.95 0.48; Ti -2.38 2.44 0.15; O 0.29 1.49 3.21; O 2.91 -0.48 -2.03"}, "cell 3": {"from_its_crystal_eV": 1.35, "film's_bonds_changed": "none", "neighbours_Å": "O 2.02, O 2.07, Ti 2.94", "guest's_Bader_charge_e": 0.26, "cell's_moment_μB": 0, "highest_filled_level": {"over_the_film's_valence_edge_eV": 1.67, "share_on_the_guest": 0.6}, "atoms_within_3.6_Å_of_the_guest_xyz": "O 0.70 -0.90 1.66; O -0.52 0.43 -1.95; Ti 1.23 -0.09 -2.40; Ti 2.32 0.05 1.67; O -2.38 -1.22 -1.03; O -0.45 -2.87 -0.27; O -1.95 -1.61 1.48; O 2.38 1.63 0.48; Ti 0.72 2.58 1.20; Ti -0.22 -2.48 1.59; O -0.70 1.86 2.27; O 0.44 2.94 -0.64; O 2.68 -0.62 -1.42; O -2.12 2.60 0.33; O 0.77 -1.88 -2.71; Ti -2.16 -0.21 -2.65; O 1.64 1.45 2.79; Ti -2.54 1.49 2.03; O 1.84 1.81 -2.51"}}}, "+1": {"mean_from_its_crystal_eV": {"r²SCAN": 0.61, "r²SCAN+rVV10": 0.5, "PBEsol": 1.0}, "mean_from_the_free_atom_eV": {"r²SCAN": -3.49, "r²SCAN+rVV10": -3.94, "PBEsol": -3.44, "HSE06": -2.65, "DD-PBE0": -2.63}, "r²SCAN_lowest_sites": {"cell 1": {"from_its_crystal_eV": 0.52, "charge_correction_in_that_eV": 0.03, "film's_bonds_changed": "none", "neighbours_Å": "O 2.14, O 2.15, O 2.22, O 2.29", "guest's_Bader_charge_e": 0.72, "cell's_moment_μB": 1.0, "guest's_Hirshfeld_moment_μB": 0.74, "highest_filled_level": {"over_the_film's_valence_edge_eV": 1.32, "share_on_the_guest": 0.55}, "atoms_within_3.6_Å_of_the_guest_xyz": "O 0.51 0.15 -2.08; O -0.83 -0.29 1.95; O -1.68 1.44 0.22; O 1.63 -0.56 1.50; O 0.03 -2.75 1.18; Ti 0.62 -1.58 -2.62; Ti 0.89 0.13 3.05; Ti -1.95 1.30 2.23; O 0.50 -2.97 -1.32; O -2.12 1.00 -2.35; Ti -0.37 1.56 -2.98; O -0.37 3.04 -1.64; Ti -1.36 -2.09 2.56; O 0.70 3.34 1.06; Ti -1.16 3.40 0.02"}, "cell 2": {"from_its_crystal_eV": 0.46, "charge_correction_in_that_eV": 0.02, "film's_bonds_changed": "none", "neighbours_Å": "O 2.21, O 2.23, O 2.29, O 2.31", "guest's_Bader_charge_e": 0.67, "cell's_moment_μB": 1.0, "guest's_Hirshfeld_moment_μB": 0.74, "highest_filled_level": {"over_the_film's_valence_edge_eV": 1.46, "share_on_the_guest": 0.54}, "atoms_within_3.6_Å_of_the_guest_xyz": "O -1.60 -1.52 0.08; O 1.58 1.33 -0.82; O 0.40 0.46 2.20; O -0.48 -0.65 -2.17; Ti -1.06 -2.51 -1.26; O 2.35 -1.02 -1.69; O 0.77 -2.91 -0.88; O -3.08 0.43 -0.86; Ti -2.24 0.13 -2.42; Ti -1.20 0.78 2.97; Ti 3.27 0.46 -0.50; Ti 1.30 -0.37 -3.12; O -2.41 -0.58 2.35; O -2.15 1.91 1.86; O 1.30 2.79 1.52; Ti -3.37 -0.42 0.71; O 3.11 0.56 1.55"}, "cell 3": {"from_its_crystal_eV": 0.84, "charge_correction_in_that_eV": 0.03, "film's_bonds_changed": "none", "neighbours_Å": "O 2.12, O 2.13, O 2.14, O 2.17, O 2.47", "guest's_Bader_charge_e": 0.69, "cell's_moment_μB": 1.0, "guest's_Hirshfeld_moment_μB": 0.67, "highest_filled_level": {"over_the_film's_valence_edge_eV": 1.59, "share_on_the_guest": 0.49}, "atoms_within_3.6_Å_of_the_guest_xyz": "O -1.40 -1.59 -0.16; O -1.74 1.03 -0.64; O 1.31 1.40 -0.94; O 1.69 -1.19 0.67; O 0.50 0.21 2.41; Ti -2.04 -0.59 -1.60; Ti 2.85 0.37 -0.28; Ti 0.72 0.73 -2.79; O 2.04 -0.60 -2.16; Ti 0.84 -1.60 2.51; O -0.88 -0.37 -3.00; Ti -2.56 -1.40 1.30; O -0.75 -2.49 2.07; O -2.77 0.52 1.80; O 2.87 1.20 1.47; O -0.26 2.36 -2.58; Ti -2.96 1.86 0.45; Ti 0.80 3.26 -1.17"}}}, "+2": {"mean_from_its_crystal_eV": {"r²SCAN": -0.01, "r²SCAN+rVV10": -0.12, "PBEsol": 0.14}, "mean_from_the_free_atom_eV": {"r²SCAN": -4.11, "r²SCAN+rVV10": -4.56, "PBEsol": -4.3, "HSE06": -3.38, "DD-PBE0": -3.32}, "r²SCAN_lowest_sites": {"cell 1": {"from_its_crystal_eV": 0.14, "charge_correction_in_that_eV": 0.09, "film's_bonds_changed": "none", "neighbours_Å": "O 1.95, O 1.97, O 1.97, O 2.00", "guest's_Bader_charge_e": 0.91, "cell's_moment_μB": 0, "highest_filled_level": {"over_the_film's_valence_edge_eV": 0.12, "share_on_the_guest": 0.47}, "atoms_within_3.6_Å_of_the_guest_xyz": "O 1.09 -0.84 -1.37; O -0.22 -1.92 0.39; O -1.34 0.57 1.34; O 0.14 1.91 -0.56; Ti -1.90 -1.28 1.44; Ti -1.34 1.90 -1.67; O 2.77 1.20 -0.33; Ti 2.93 -0.51 -0.78; Ti 0.14 -2.67 -1.61; O -0.67 0.42 -3.06; Ti 1.18 -2.46 1.66; Ti -1.37 2.45 1.55; O -1.68 -1.79 -2.10; O 2.70 -1.85 0.54; O 0.47 2.56 2.14; O -3.17 -1.17 0.18; O -2.77 0.72 -1.85; Ti 1.92 2.61 -1.12; O -0.21 -1.87 2.92; O -2.24 2.68 -0.20; Ti 1.14 -0.14 -3.35"}, "cell 2": {"from_its_crystal_eV": -0.27, "charge_correction_in_that_eV": 0.09, "film's_bonds_changed": {"broken": {"Ti–O": 2}, "made": {"Ti–O": 1}}, "neighbours_Å": "O 1.97, O 2.02, O 2.10, O 2.14, O 2.65", "guest's_Bader_charge_e": 1.04, "cell's_moment_μB": 0, "highest_filled_level": {"over_the_film's_valence_edge_eV": 0.96, "share_on_the_guest": 0.69}, "lowest_empty_level": {"over_the_film's_valence_edge_eV": 2.51, "share_on_the_guest": 0.36}, "atoms_within_3.6_Å_of_the_guest_xyz": "O -0.39 -0.74 -1.78; O 0.31 0.73 1.85; O 0.98 -1.84 0.27; O -0.25 2.09 -0.40; O -1.94 -0.93 1.54; O 2.65 0.14 0.52; O 1.38 1.14 -2.20; Ti -0.29 2.63 1.32; Ti 2.75 -1.43 -0.50; Ti 0.95 -0.46 -3.09; O -1.44 -2.87 -0.60; Ti -0.39 2.20 -2.39; O -2.05 1.33 -2.18; Ti 2.16 0.42 2.43; O -2.05 1.87 1.78; Ti -1.81 0.27 2.87; Ti 0.24 -3.49 0.29; Ti -1.52 -2.22 -2.35"}, "cell 3": {"from_its_crystal_eV": 0.08, "charge_correction_in_that_eV": 0.12, "film's_bonds_changed": "none", "neighbours_Å": "O 1.96, O 1.98, O 2.00, O 2.03", "guest's_Bader_charge_e": 0.9, "cell's_moment_μB": 0, "highest_filled_level": {"over_the_film's_valence_edge_eV": 0.19, "share_on_the_guest": 0.43}, "atoms_within_3.6_Å_of_the_guest_xyz": "O -1.43 -1.26 0.48; O -0.10 -0.21 -1.96; O 1.60 1.06 -0.57; O -0.08 0.71 1.90; Ti 0.30 1.80 -1.81; Ti -1.15 -0.78 2.37; O -1.41 2.11 -1.40; Ti 2.89 -0.31 -0.13; O 2.43 -0.18 1.69; O 2.06 -1.60 -1.62; O 0.55 -1.79 2.63; Ti 0.20 -1.88 -2.65; O -3.25 0.44 -0.38; Ti 1.44 1.76 2.44; Ti -2.86 -1.53 -0.81; O -1.51 -2.39 -2.06; O -2.82 0.12 2.16"}}}}, "charges_with_no_value": {"−1": "In r²SCAN an electron lies in the film, away from the guest, in most or all of the cells."}, "run_times": ["the guest's starting places, by geometry alone, 3 runs: 6 to 7 s each on 4 vCPUs (AMD EPYC 9755).", "relaxations with a learned potential, and not DFT, 24 runs (109 atoms): 7 to 19 s each on one shared H100.", "relaxations at each charge, in r²SCAN at the searches' cutoff, in our DFT code, 3 runs (109 atoms): 92 to 136 s each on one H100.", "relaxations at each charge, in r²SCAN at the searches' cutoff, in our DFT code, 10 runs (109 atoms): 335 to 1,570 s each on 4 vCPUs (AMD EPYC 9755).", "single points in r²SCAN, then r²SCAN+rVV10, then PBEsol, with the search for lower states, in our DFT code, 12 runs (108 to 109 atoms): 77 to 425 s each on 8 vCPUs (AMD EPYC, AMD EPYC 9755).", "single points in HSE06, then DD-PBE0, with the search for lower states, in our DFT code, 3 runs (108 atoms): 14 to 15 s each on one H200.", "relaxations of the film with the guest taken out, in r²SCAN at the searches' cutoff, in our DFT code, 3 runs (108 atoms): 182 to 207 s each on 4 vCPUs (AMD EPYC 9755).", "single points in HSE06, then DD-PBE0, with the search for lower states, in our DFT code, 9 runs (109 atoms): 28 to 45 s each on one H100.", "single points in r²SCAN, with the search for lower states, in our DFT code (108 atoms): 86 s on 8 vCPUs (AMD EPYC 9755).", "the free atom in r²SCAN, in our DFT code (1 atoms): 465 s on 8 vCPUs (AMD EPYC).", "the free atom in r²SCAN+rVV10, in our DFT code (1 atoms): 400 s on 8 vCPUs (AMD EPYC).", "the free atom in PBEsol, in our DFT code (1 atoms): 123 s on 8 vCPUs (AMD EPYC).", "the free atom in HSE06, in our DFT code (1 atoms): 120 s on 8 vCPUs (AMD EPYC).", "the free atom in DD-PBE0, in our DFT code (1 atoms): 105 s on 8 vCPUs (AMD EPYC 9755).", "the guest's own crystal, relaxed in r²SCAN, in our DFT code (1 atoms): 10 s on 8 vCPUs (AMD EPYC).", "the guest's own crystal, relaxed in r²SCAN+rVV10, in our DFT code (1 atoms): 13 s on 8 vCPUs (AMD EPYC).", "the guest's own crystal, relaxed in PBEsol, in our DFT code (1 atoms): 11 s on 8 vCPUs (AMD EPYC)."]}